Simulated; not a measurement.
{"material": "amorphous Hf₅₆Al₃₅La₉ oxide", "family": "amorphous high-κ oxides", "design": {"base": "Hf", "second": "Al", "second_percent": 35, "third": "La", "third_percent": 9, "fourth": null, "fourth_percent": 0, "nitrogen": 0}, "nominal_atomic_percent": {"Al": 12.59, "Hf": 20.14, "La": 3.24, "O": 64.03}, "method": "One cell of this glass, which learned potentials quenched from the melt and DFT then relaxed. One cell's values scatter about the glass's. Springs kept the hot anions from pairing. So fast a quench leaves more disorder than a real glass has, and the composition may really crystallise or unmix. VASP then calculated the cells in r²SCAN+rVV10 at one k-point, without spin. A cell counts as relaxed if no force is over 0.15 eV/Å. A learned potential proposes how the ions follow a strain or a field, and directions in which it slides are pinned. That can leave one cell's modulus a fifth too high. The moduli are Voigt's averages, an upper bound. Neighbours are counted within 1.32 times the cation's usual distance to its three nearest anions, and their means are over the cations. The mean bond length averages each kind of bond's median. The formation energy is from the elements' crystals and molecules, whose runs had their own cutoff and k-meshes, with no correction. The electrons' responses are plain r²SCAN's. The spectrum is of independent electrons on a finer mesh, with the empty bands raised by HSE06's shift. Tauc's line is fitted where α is 30,000 to 200,000 per cm, and no gap is given where it ends well below the cells' lowest transitions. The index is at 633 nm, from ε∞ in a finite field, with that spectrum's dispersion.", "check_against_measurements": {"summary": "Against measurements on dense films and bulk glasses of oxides and oxynitrides, this method's mean error, and its root-mean-square error in a change, were: density 1% low and 5% (45 cases); Young's modulus 18% low and 21% (29 cases); index 1% high and 3% (34 cases); dielectric constant κ 3% low and 37% (76 cases); Tauc gap 13% low and 23% (31 cases, and 1 with no value). Over amorphous materials of all sorts, they were 1% high and 2% for 50 bond lengths, and 1% high and 13% for 53 coordination numbers. No formation energy or thermal conductivity was compared.", "properties": {"density": {"bar": "met", "least_change_taken_as_resolved": "12%"}, "Young's modulus": {"bar": "missed, with an error in a change of 21% (23% among films), against a bar of 11% and 64% for predicting no change", "least_change_taken_as_resolved": "26%"}, "refractive index": {"bar": "missed, with an error in a change of 4.1% among films, against a bar of 3.5% and 19% for predicting no change", "least_change_taken_as_resolved": "7%"}, "dielectric constant κ": {"bar": "missed, with an error in a change of 37% (45% among films), against a bar of 15% and 90% for predicting no change", "least_change_taken_as_resolved": "57%"}, "Tauc gap": {"bar": "missed, with an error in a change of 23%, against a bar of 9% and 39% for predicting no change", "least_change_taken_as_resolved": "26%"}, "mean bond length": {"bar": "missed, with an error in a change of 2.7% among films, against a bar of 2% and 22% for predicting no change", "least_change_taken_as_resolved": "4%"}, "mean coordination number": {"bar": "missed, with an error in a change of 13% (15% among films), against a bar of 10% and 69% for predicting no change", "least_change_taken_as_resolved": "17%"}}}, "atoms_in_the_cell": {"Al": 13, "Hf": 20, "La": 3, "O": 64}, "density_g_per_cm3": 7.327, "youngs_modulus_gpa": 159.521, "mean_coordination": 6.0, "mean_bond_length_angstrom": 2.069, "formation_energy_ev_per_atom": -3.584, "static_dielectric_constant": 14.811, "refractive_index": 1.958, "tauc_gap_ev": 5.67, "bulk_modulus_gpa": 124.571, "shear_modulus_gpa": 61.995, "electronic_dielectric_constant": 3.739, "hse06_gap_between_levels_at_gamma_ev": 5.53, "failures": [], "structure_from_the_learned_potential": {"cubic_cell_side_angstrom": 10.686, "positions_angstrom": {"Al": [[3.625, 6.639, 8.652], [5.823, 1.869, 8.517], [3.867, 6.136, 1.053], [0.282, 0.181, 9.13], [0.747, 2.427, 7.097], [9.86, 3.465, 1.026], [9.658, 5.927, 0.068], [5.662, 4.435, 9.982], [3.323, 8.905, 2.288], [7.111, 2.466, 0.943], [6.116, 8.205, 1.777], [1.361, 0.881, 1.515], [9.028, 8.077, 1.686]], "Hf": [[4.461, 9.38, 9.434], [1.508, 8.731, 0.081], [3.018, 0.91, 6.722], [4.331, 7.163, 5.092], [5.414, 2.893, 5.489], [3.041, 4.599, 6.522], [10.531, 5.451, 4.985], [7.644, 10.588, 10.196], [9.634, 8.19, 7.683], [7.17, 7.347, 9.355], [7.79, 8.113, 4.848], [8.633, 0.218, 2.649], [8.839, 2.841, 8.684], [0.346, 2.255, 3.848], [5.457, 10.362, 4.388], [3.234, 3.615, 3.327], [7.136, 5.315, 6.752], [8.367, 2.324, 5.579], [0.219, 5.292, 8.23], [1.069, 5.844, 2.018]], "La": [[7.099, 5.146, 3.005], [0.754, 9.24, 4.303], [2.381, 3.441, 9.965]], "O": [[9.074, 4.155, 10.274], [9.552, 6.611, 9.06], [3.632, 0.164, 4.959], [3.479, 10.131, 7.95], [5.772, 8.779, 5.484], [9.646, 3.592, 4.575], [6.739, 5.33, 8.879], [10.635, 7.487, 0.995], [6.225, 6.396, 4.964], [7.515, 7.606, 2.729], [3.596, 6.715, 6.842], [6.974, 0.749, 1.383], [9.378, 0.892, 9.469], [0.753, 5.366, 10.463], [3.371, 5.415, 4.573], [2.919, 4.757, 1.611], [10.649, 0.718, 2.547], [9.311, 1.053, 4.422], [5.241, 6.674, 1.918], [0.224, 9.091, 9.031], [0.273, 3.28, 8.683], [8.994, 4.574, 7.346], [3.11, 8.284, 3.99], [7.172, 3.964, 5.161], [8.143, 9.071, 8.868], [1.759, 9.754, 2.148], [1.15, 0.773, 7.781], [5.206, 3.457, 3.44], [2.333, 1.904, 2.691], [4.807, 3.014, 9.436], [0.139, 6.738, 6.721], [5.124, 4.495, 6.767], [7.39, 9.886, 3.825], [9.591, 8.921, 3.192], [5.214, 7.627, 8.749], [6.334, 8.775, 0.101], [9.356, 8.979, 5.886], [8.156, 6.867, 0.451], [3.391, 2.95, 5.256], [2.34, 5.304, 8.378], [6.584, 1.356, 4.883], [0.921, 4.297, 6.361], [5.05, 9.353, 2.635], [2.576, 7.307, 1.451], [0.671, 2.595, 0.865], [4.893, 1.583, 7.016], [2.568, 2.806, 7.6], [0.671, 6.806, 3.732], [8.813, 9.692, 0.942], [4.266, 5.595, 10.115], [1.123, 4.241, 3.49], [1.192, 1.588, 5.445], [7.717, 7.217, 7.177], [1.312, 0.152, 10.571], [7.261, 2.102, 9.886], [7.154, 2.597, 7.418], [8.725, 6.24, 4.787], [5.854, 0.181, 9.178], [6.304, 4.025, 0.897], [3.549, 9.456, 0.509], [9.828, 5.105, 1.812], [8.608, 2.584, 1.915], [2.69, 7.898, 9.416], [9.668, 1.978, 7.001]]}}, "structure_relaxed_by_dft": {"cubic_cell_side_angstrom": 10.671, "positions_angstrom": {"Al": [[3.612, 6.628, 8.632], [5.813, 1.852, 8.498], [3.868, 6.13, 1.048], [0.285, 0.185, 9.113], [0.751, 2.429, 7.077], [9.831, 3.461, 1.022], [9.638, 5.933, 0.081], [5.652, 4.423, 9.956], [3.326, 8.911, 2.272], [7.073, 2.447, 0.959], [6.124, 8.181, 1.778], [1.361, 0.877, 1.509], [9.025, 8.072, 1.699]], "Hf": [[4.459, 9.353, 9.4], [1.507, 8.728, 0.086], [3.011, 0.915, 6.691], [4.317, 7.151, 5.075], [5.408, 2.896, 5.479], [3.026, 4.594, 6.513], [10.512, 5.444, 4.995], [7.633, 10.564, 10.18], [9.62, 8.182, 7.681], [7.166, 7.323, 9.349], [7.745, 8.083, 4.9], [8.621, 0.206, 2.668], [8.823, 2.826, 8.675], [0.349, 2.26, 3.819], [5.464, 10.346, 4.376], [3.239, 3.613, 3.323], [7.127, 5.318, 6.73], [8.363, 2.327, 5.565], [0.199, 5.274, 8.25], [1.072, 5.829, 2.018]], "La": [[7.127, 5.136, 2.982], [0.771, 9.225, 4.316], [2.375, 3.418, 9.953]], "O": [[9.077, 4.166, 10.24], [9.499, 6.608, 9.059], [3.634, 0.168, 4.93], [3.46, 10.104, 7.916], [5.738, 8.756, 5.486], [9.636, 3.598, 4.562], [6.741, 5.308, 8.862], [10.613, 7.473, 0.997], [6.209, 6.382, 4.964], [7.521, 7.611, 2.756], [3.556, 6.711, 6.821], [6.955, 0.733, 1.405], [9.364, 0.882, 9.447], [0.745, 5.377, 10.446], [3.368, 5.401, 4.557], [2.921, 4.751, 1.604], [10.617, 0.74, 2.51], [9.314, 1.058, 4.411], [5.245, 6.654, 1.93], [0.223, 9.079, 9.03], [0.28, 3.26, 8.676], [8.974, 4.568, 7.339], [3.104, 8.278, 3.971], [7.163, 3.963, 5.156], [8.131, 9.052, 8.863], [1.753, 9.75, 2.13], [1.148, 0.771, 7.76], [5.214, 3.46, 3.425], [2.332, 1.904, 2.676], [4.795, 2.99, 9.425], [0.137, 6.715, 6.734], [5.114, 4.496, 6.761], [7.402, 9.858, 3.883], [9.609, 8.958, 3.161], [5.212, 7.6, 8.707], [6.314, 8.741, 0.091], [9.347, 8.957, 5.883], [8.129, 6.851, 0.483], [3.388, 2.951, 5.248], [2.333, 5.291, 8.376], [6.582, 1.359, 4.867], [0.912, 4.279, 6.365], [5.061, 9.329, 2.63], [2.578, 7.3, 1.45], [0.668, 2.61, 0.872], [4.884, 1.586, 6.998], [2.571, 2.801, 7.583], [0.652, 6.8, 3.73], [8.776, 9.666, 0.937], [4.267, 5.588, 10.093], [1.132, 4.241, 3.49], [1.208, 1.613, 5.426], [7.705, 7.225, 7.156], [1.319, 0.173, 10.546], [7.246, 2.091, 9.885], [7.148, 2.567, 7.406], [8.699, 6.22, 4.805], [5.849, 0.165, 9.144], [6.295, 4.02, 0.887], [3.553, 9.458, 0.501], [9.803, 5.099, 1.812], [8.57, 2.606, 1.918], [2.69, 7.882, 9.414], [9.666, 1.991, 6.984]]}}, "run_times": ["melt and quench on the learned potential PET-MAD-S 1.6 (with VASP's single points, to correct its pressure), 6 runs (100 to 103 atoms): 4,458 to 4,874 s each on 4 vCPUs (Intel Xeon).", "r²SCAN+rVV10 relaxation in VASP, 6 runs (100 to 103 atoms): 289 to 1,548 s each on 16 vCPUs (AMD EPYC, Intel Xeon).", "r²SCAN response to a field in VASP, 4 runs (100 to 103 atoms): 1,032 to 1,963 s each on 16 vCPUs (AMD EPYC, Intel Xeon).", "r²SCAN+rVV10 force constants in VASP, 4 runs (100 to 103 atoms): 885 to 1,103 s each on 16 vCPUs (AMD EPYC, Intel Xeon).", "r²SCAN+rVV10 elastic constants in VASP, 6 runs (100 to 103 atoms): 1,035 to 1,736 s each on 16 vCPUs (AMD EPYC, Intel Xeon).", "HSE06 levels in VASP, 4 runs (100 to 103 atoms): 265 to 372 s each on 16 vCPUs (AMD EPYC, Intel Xeon).", "r²SCAN optical spectrum in VASP, 4 runs (100 to 103 atoms): 688 to 1,222 s each on 16 vCPUs (AMD EPYC, Intel Xeon)."]}